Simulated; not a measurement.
{"reaction": "Pb(NMe2)4 → PbH(NMe2)3 + MeN=CH2", "what": "β-Hydride elimination from NMe2 in tetrakis(dimethylamido)lead, in the gas", "ligands": {"NMe2": "dimethylamido"}, "about": "Each species is calculated as one uncharged molecule in vacuum, in its lowest form found, whatever its form in a real solid, liquid or vapour. Molecules are chosen to fill series, and some have never been made.", "series": ["β-Hydride elimination from NMe2 in M(NMe2)4, in the gas", "β-Hydride elimination from X in PbX4, in the gas"], "method": {"program": "The DFT code, in Gaussian basis sets, with all electrons and scalar relativity (X2C).", "structures": "Shapes, conformers and spins were searched with the learned potential OrbMol-v2. The lowest few of each spin were then relaxed in PBE0-D3(BJ), which also gave the harmonic vibrations. That used x2c-TZVPPall on C and H, and the energies' basis on other atoms.", "energies": "Single points on those structures, each with a search for lower electronic states, in x2c-TZVPPall (quadruple zeta from K on) with added diffuse functions, and with no counterpoise correction. Open shells are unrestricted, and so is a singlet where that lowers it. Each species has the spin that is lowest in ωB97M-V, which is the main method. ωB97M(2) is a double hybrid.", "CCSD(T)": "On restricted Hartree–Fock orbitals, in x2c-TZVPPall, plus MP2's change on going to x2c-QZVPPall with added diffuse functions. Hf to Hg instead have cc-pwCVTZ-PP and cc-pwCVQZ-PP, with core potentials. The valence is correlated, with any shells just under it, and the rest is frozen. It isn't extrapolated to a complete basis.", "thermal_terms": "An ideal gas at 1 bar, of rigid rotors with PBE0-D3(BJ)'s unscaled harmonic vibrations. The entropy of modes under about 100 cm⁻¹ is damped by Grimme's formula. Only one conformer counts, so entropies and free energies of floppy molecules are rough. All the methods share these terms, and the spin–orbit shift.", "charges_and_bond_orders": "Intrinsic charges and spin populations come from the DFT code's own form of intrinsic atomic orbitals, and bond orders are Wiberg–Mayer indices in similar orbitals.", "spin_orbit_coupling": "Its shift is that of self-consistent two-component PBE0, in a triple-zeta basis with spin–orbit core potentials on heavy atoms. A light degenerate radical has its first-order lowering instead, and a free F, Cl or Br atom has its hydride's shift plus that lowering (an atom's from the DFT code's built-in PBE atom)."}, "check_against_measurements": "This kind of step is unchecked, as the check had no such case. On 16 measured enthalpies of reductive elimination (of H2, CH4, SiH4 or a halogen, mostly from groups 13 and 14), ωB97M-V is off by a mean of 11 kJ/mol (3.7%), and passes the marks that were set beforehand.", "check_of_the_search": "Of 139 random reactions that were searched again, with 2.5 times the effort and other random starts, 0 of 263 species and 2 of 32 saddles came out over 4 kJ/mol lower. The largest fall in a barrier was 41 kJ/mol (13%). The reaction enthalpies moved by a mean of 0.1 kJ/mol (0.04%). That leaves out 1 whose repeat hadn't ended.", "doubts": ["Some of these results are doubtful; see the notes after them."], "products_less_reactants": {"enthalpy_at_298_K_kJ_per_mol": {"ωB97M-V": 65.9, "PBE0-D3(BJ)": 77.5, "r²SCAN-D4": 75.6, "ωB97M(2)": 73.5, "CCSD(T)": 72.2}, "agreement": "The 5 values agree on its sign. They span 12 kJ/mol, or 17% of ωB97M-V's.", "its_parts_kJ_per_mol": {"ωB97M-V electronic energy": 85.6, "spin–orbit shift": -1.5, "PBE0-D3(BJ) zero-point energy": -18.2, "heating to 298 K": 0.0}, "PBE0-D3(BJ)_entropy_at_298_K_J_per_mol_K": 186, "ωB97M-V_Gibbs_energy_at_1_bar_kJ_per_mol": {"298 K": 10, "500 K": -30, "700 K": -70}, "D3(BJ)_dispersion's_part_of_PBE0's_value_kJ_per_mol": 18.5}, "barrier": {"path": "One step, in the reactant's spin, in which a hydrogen moves from the ligand's β carbon to the centre, through a four-membered ring. No other mechanism was searched, and one may be faster.", "search": "It's the lowest found in 40 tries with the learned potential OrbMol-v2, refined in PBE0-D3(BJ). It was followed downhill to both sides in PBE0-D3(BJ) too.", "check_against_measurements": "This reaction counts as unchecked, as the check had too few cases like it. A check on 9 measured activation energies (of β-hydride elimination from alkyls of B, Al and Ga, and of the decay of SiH4, Si2H6 and GeH4) missed its marks, as only 5 gave a saddle in PBE0. With ωB97M-V added for such saddles, 9 of the same cases give one, and ωB97M-V is off by a mean of 10 kJ/mol (6.3%), and most on Si2H6, whose saddle lies under its products. Its changes between like molecules are 83% off, and too few are clear for a verdict.", "from_the_separate_reactants_to_the_saddle_without_tunnelling": {"enthalpy_at_298_K_kJ_per_mol": {"ωB97M-V": 161.8, "PBE0-D3(BJ)": 121.6, "r²SCAN-D4": 92.5, "ωB97M(2)": 162.3, "CCSD(T)": 143.2}, "agreement": "The 5 values agree on its sign. They span 70 kJ/mol, or 43% of ωB97M-V's.", "its_parts_kJ_per_mol": {"ωB97M-V electronic energy": 185.4, "spin–orbit shift": -1.5, "PBE0-D3(BJ) zero-point energy": -22.9, "heating to 298 K": 0.8}, "PBE0-D3(BJ)_entropy_at_298_K_J_per_mol_K": 34, "ωB97M-V_Gibbs_energy_at_1_bar_kJ_per_mol": {"298 K": 152, "500 K": 145, "700 K": 139}, "D3(BJ)_dispersion's_part_of_PBE0's_value_kJ_per_mol": 5.9}, "saddle_in_PBE0-D3(BJ)": {"imaginary_wavenumber_cm⁻¹": 1856, "breaking": [{"bond": "C–H", "length_Å": 1.359, "order": 0.48}, {"bond": "Pb–N", "length_Å": 3.935, "order": 0.15}], "forming": [{"bond": "Pb–H", "length_Å": 2.027, "order": 0.39}], "moving_hydrogen's_intrinsic_charge_e": 0.01, "centre's_intrinsic_charge_e": 1.0, "atoms_Å": "Pb 0.000 0.000 0.000; C 2.190 1.164 -1.782; N 1.569 -0.101 -1.478; C 1.192 -0.802 -2.682; H 1.560 1.840 -2.385; H 3.108 0.993 -2.360; H 2.472 1.691 -0.867; H 2.093 -1.040 -3.263; H 0.533 -0.218 -3.349; H 0.691 -1.739 -2.433; C 2.456 0.107 1.822; N 1.079 -0.322 1.834; C 0.393 0.093 3.033; H 2.589 1.195 1.948; H 2.993 -0.373 2.652; H 2.939 -0.196 0.892; H -0.645 -0.249 3.024; H 0.878 -0.361 3.908; H 0.392 1.183 3.199; C -1.236 -2.650 0.909; N -1.012 -1.875 -0.287; C -2.194 -1.805 -1.112; H -0.345 -2.642 1.540; H -2.093 -2.304 1.511; H -1.445 -3.693 0.633; H -3.074 -1.381 -0.603; H -2.010 -1.209 -2.009; H -2.472 -2.815 -1.441; C -1.990 2.683 -0.531; N -2.404 2.559 -1.775; C -1.425 2.863 -2.762; H -2.744 2.561 0.247; H -1.240 1.584 -0.255; H -1.193 3.400 -0.281; H -1.897 3.103 -3.716; H -0.808 1.959 -2.936; H -0.734 3.670 -2.479"}}, "rates": {"method": "Transition-state theory for this one path, with no tunnelling or recrossing. It's capped where the step or its reverse would outrun the collisions of hard spheres 5 Å across. It's the forward rate alone, in the high-pressure limit, so a small molecule at a reactor's pressure can be far slower, and a surface far faster. The rates aren't checked against measurements, and an error of 10 kJ/mol changes one 8-fold at 300 °C. The methods share their entropies, whose error can be tenfold too, and isn't in the spread.", "200 °C": {"log10_of_the_rate_per_s": {"ωB97M-V": -3.1, "PBE0-D3(BJ)": 1.3, "r²SCAN-D4": 4.5, "ωB97M(2)": -3.2, "CCSD(T)": -1.1}, "spread_across_methods_in_powers_of_ten": 7.7, "in_ωB97M-V": {"set_by": "the saddle", "ΔH_kJ_per_mol": 162, "log10_of_the_prefactor_of_exp(−ΔH/RT)_per_s": 14.8}}, "300 °C": {"log10_of_the_rate_per_s": {"ωB97M-V": 0.0, "PBE0-D3(BJ)": 3.7, "r²SCAN-D4": 6.4, "ωB97M(2)": 0.0, "CCSD(T)": 1.7}, "spread_across_methods_in_powers_of_ten": 6.4, "in_ωB97M-V": {"set_by": "the saddle", "ΔH_kJ_per_mol": 162, "log10_of_the_prefactor_of_exp(−ΔH/RT)_per_s": 14.8}}, "400 °C": {"log10_of_the_rate_per_s": {"ωB97M-V": 2.3, "PBE0-D3(BJ)": 5.4, "r²SCAN-D4": 7.7, "ωB97M(2)": 2.2, "CCSD(T)": 3.7}, "spread_across_methods_in_powers_of_ten": 5.4, "in_ωB97M-V": {"set_by": "the saddle", "ΔH_kJ_per_mol": 163, "log10_of_the_prefactor_of_exp(−ΔH/RT)_per_s": 14.9}}}, "species": [{"species": "Pb(NMe2)4", "name": "tetrakis(dimethylamido)lead", "formula": "C8H24N4Pb", "spin": "singlet", "starts_relaxed": {"by the learned potential": 32, "by DFT, until clearly higher": 2}, "in_PBE0-D3(BJ)": {"bonds_to_the_centre": [{"ligand": "NMe2", "count": 4, "distances_Å": {"Pb–N": 2.138}, "bond_order": 0.75, "relaxed_force_constant_N_per_m": 191, "ligand's_intrinsic_charge_e": -0.32}], "angles_degrees": {"N–Pb–N": [104, 121]}, "centre's_charge_e": {"intrinsic": 1.28, "Bader": 1.71}, "dipole_moment_D": 0.02, "highest_filled_level_eV": -5.75, "orbital_gap_eV": 4.3, "zero_point_energy_kJ_per_mol": 853.0, "entropy_at_298_K_J_per_mol_K": 606, "strongest_harmonic_infrared_bands_[cm⁻¹,km/mol]": [[963, 353], [1221, 185], [2951, 829], [3009, 469], [3107, 103]], "atoms_Å": "Pb 0.000 0.000 0.000; C 0.225 0.103 -3.027; N 1.055 -0.076 -1.858; C 1.943 -1.209 -1.997; H -0.356 -0.792 -3.303; H 0.857 0.354 -3.890; H -0.477 0.927 -2.881; H 2.654 -1.018 -2.811; H 1.426 -2.153 -2.235; H 2.520 -1.362 -1.083; C 2.659 0.646 1.321; N 1.528 -0.240 1.476; C 1.048 -0.269 2.839; H 2.470 1.675 1.670; H 3.508 0.261 1.902; H 2.970 0.698 0.276; H 0.160 -0.898 2.924; H 1.822 -0.696 3.491; H 0.799 0.726 3.245; C -2.613 -1.507 -0.356; N -1.444 -1.498 0.493; C -0.896 -2.824 0.670; H -2.976 -0.491 -0.523; H -2.444 -1.973 -1.341; H -3.417 -2.072 0.133; H -0.663 -3.339 -0.276; H 0.017 -2.789 1.267; H -1.621 -3.451 1.207; C -1.989 2.052 1.029; N -1.145 1.802 -0.117; C -0.387 2.974 -0.493; H -2.750 2.799 0.768; H -2.510 1.141 1.331; H -1.446 2.439 1.907; H 0.284 2.750 -1.325; H 0.217 3.396 0.326; H -1.075 3.764 -0.824"}}, {"species": "PbH(NMe2)3", "name": "tris(dimethylamido)hydridolead", "formula": "C6H19N3Pb", "spin": "singlet", "starts_relaxed": {"by the learned potential": 32, "by DFT, until clearly higher": 3}, "in_PBE0-D3(BJ)": {"bonds_to_the_centre": [{"ligand": "H", "count": 1, "distances_Å": {"Pb–H": 1.762}, "bond_order": 0.85, "relaxed_force_constant_N_per_m": 182, "ligand's_intrinsic_charge_e": -0.12}, {"ligand": "NMe2", "count": 2, "distances_Å": {"Pb–N": 2.134}, "bond_order": 0.77, "relaxed_force_constant_N_per_m": 198, "ligand's_intrinsic_charge_e": -0.34}, {"ligand": "NMe2", "count": 1, "distances_Å": {"Pb–N": 2.122}, "bond_order": 0.79, "relaxed_force_constant_N_per_m": 214, "ligand's_intrinsic_charge_e": -0.32}], "angles_degrees": {"H–Pb–N": [110, 120], "N–Pb–N": [100, 117]}, "centre's_charge_e": {"intrinsic": 1.11, "Bader": 1.55}, "dipole_moment_D": 0.73, "highest_filled_level_eV": -5.68, "orbital_gap_eV": 4.58, "zero_point_energy_kJ_per_mol": 655.6, "entropy_at_298_K_J_per_mol_K": 532, "strongest_harmonic_infrared_bands_[cm⁻¹,km/mol]": [[968, 238], [1779, 208], [2943, 475], [2954, 183], [3008, 321]], "atoms_Å": "Pb 0.000 0.000 0.000; H -1.424 -1.038 -0.018; C 0.847 -0.995 -2.762; N 1.399 -0.652 -1.474; C 2.580 0.171 -1.593; H 0.592 -0.123 -3.387; H -0.052 -1.605 -2.650; H 1.574 -1.591 -3.329; H 2.952 0.452 -0.606; H 2.422 1.094 -2.174; H 3.374 -0.395 -2.100; C 1.967 -1.170 1.984; N 1.262 0.059 1.704; C 0.654 0.620 2.889; H 2.386 -1.589 1.067; H 1.342 -1.944 2.461; H 2.800 -0.966 2.669; H -0.032 -0.071 3.407; H 0.099 1.527 2.641; H 1.437 0.893 3.608; C 0.494 2.995 -0.160; N -0.596 2.048 -0.090; C -1.639 2.355 -1.039; H 1.288 2.715 0.534; H 0.135 3.992 0.129; H 0.935 3.090 -1.165; H -1.293 2.403 -2.085; H -2.444 1.619 -0.983; H -2.078 3.334 -0.803"}}, {"species": "MeN=CH2", "name": "N-methylmethanimine", "formula": "C2H5N", "smiles": "C=NC", "spin": "singlet"}], "notes_on_the_results": {"doubts": ["In ωB97M-V, the saddle is a mixture of spins (⟨S²⟩ is 0.26, against 0.00 for a pure singlet), and its energy isn't corrected for that.", "The DFT code warned of the saddle in r²SCAN-D4 (changed spin), so that method's value is less sure."]}, "run_times": ["search over shapes, conformers and spins, with the learned potential OrbMol-v2, 3 runs (8 to 37 atoms): 23 to 521 s each on 4 vCPUs (AMD EPYC).", "PBE0-D3(BJ) relaxations and vibrations, in the DFT code, 2 runs (29 to 37 atoms): 453 to 566 s each on 16 vCPUs (AMD EPYC).", "single points in four functionals, with PBE0's charges and bond orders, in the DFT code, 3 runs (29 to 37 atoms): 168 to 564 s each on 16 vCPUs (AMD EPYC).", "PBE0-D3(BJ) relaxations and vibrations, in the DFT code (8 atoms): 34 s on 4 vCPUs (AMD EPYC).", "single points in four functionals, with PBE0's charges and bond orders, in the DFT code (8 atoms): 23 s on 4 vCPUs (AMD EPYC).", "PBE0 single points without and with spin–orbit coupling, in the DFT code, 2 runs (37 atoms): 40 to 249 s each on 16 vCPUs (AMD EPYC).", "CCSD(T) in a triple-zeta basis, and MP2 in a quadruple-zeta one, in the DFT code, 3 runs (29 to 37 atoms): 55 to 88 s each on one H200.", "PBE0 single points without and with spin–orbit coupling, in the DFT code (29 atoms): 34 s on 8 vCPUs (AMD EPYC).", "PBE0 single points without and with spin–orbit coupling, in the DFT code (8 atoms): 4 s on 4 vCPUs (AMD EPYC).", "CCSD(T) in a triple-zeta basis, and MP2 in a quadruple-zeta one, in the DFT code (8 atoms): 6 s on 8 vCPUs (AMD EPYC).", "search for the saddle point, with the learned potential OrbMol-v2 (37 atoms): 2,739 s on 4 vCPUs (AMD EPYC).", "PBE0-D3(BJ) saddle search and vibrations, in the DFT code (37 atoms): 5,109 s on 16 vCPUs (AMD EPYC)."]}